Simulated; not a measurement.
{"formula": "CsF·2H2O", "space_group": "Pmc2_1", "property": "spin–orbit splittings at the band edges", "method": {"name": "r²SCAN with spin–orbit coupling", "program": "dft", "known_error": "In our tests on 11 semiconductors with no atom heavier than tellurium, r²SCAN's split-off energies were typically 5% under the measured ones (in Carrier and Wei, arXiv:cond-mat/0403409), while its gaps are usually too narrow, and its spin splittings have had only one test against measurement (Sakano et al., arXiv:1205.3005)."}, "notes": ["The bands, and so the gap, were made self-consistent with spin–orbit coupling, with no atom moved.", "Coordinates of k are in the reciprocal axes of the conventional cell.", "The remaining notes are on the crystal's structure and ground state.", "The gap in r²SCAN+rVV10 is typically 20 to 30% too narrow, by our tests."], "values": {"r²SCAN_gap_without_the_coupling_eV": 5.93, "r²SCAN_gap_with_the_coupling_eV": 5.93, "valence_top_at": "near k = (0.5, 0.42, 0)", "conduction_bottom_at": "Γ", "valence_spin_splitting_meV": 11, "valence_spin_splitting_coefficient_α_eV_Å": 0.06, "conduction_spin_splitting_meV": 0, "conduction_spin_splitting_coefficient_α_eV_Å": "under 0.05"}, "structure": {"cell": {"a": 4.314, "b": 5.827, "c": 8.589}, "sites": [["Cs", "2a", 0, 0.1121, 0], ["O", "2a", 0, 0.332, 0.3135], ["O", "2b", 0.5, 0.2246, 0.6494], ["H", "2b", 0.5, 0.3115, 0.747], ["H", "2b", 0.5, 0.3446, 0.5694], ["H", "4c", 0.1824, 0.4135, 0.3534], ["F", "2b", 0.5, 0.4523, 0.9212]], "relaxed_in": "r²SCAN+rVV10", "starting_structure": "a guess, made by putting other elements into another crystal's structure, and relaxing or resizing it with learned potentials"}, "ground_state": {"method": "r²SCAN+rVV10", "program": "dft", "energy_above_hull_meV_per_atom": 7, "magnetic_order": "none"}, "notes_on_the_results": {"notes": ["Without the coupling, neither edge is a threefold level that lies clear of the other bands, so no split-off energy is given.", "Spins at the valence edge: the band's two branches lie 11 meV apart. The edge lies 0.090 Å⁻¹ from the zone-boundary point k = (0.5, 0.5, 0), where time reversal makes them meet, and 1.8 meV higher than the band there. Near that point they part by 2αk, with a linear coefficient α of 0.06 eV Å along [0 1 0] and next to nothing across it. The spins keep mostly to one axis, along [1 0 0]. Their component along it makes up 93% of their squared length, with each direction of k weighted by its splitting squared. Rashba's pattern makes up 75% of the spins' squared length, with the same weights.", "Spins at the conduction edge: the band's two branches lie within 1 meV of each other. Near Γ they have no splitting that is linear in k, or one with a coefficient under 0.05 eV Å. The fit gives about 0.017, which is too small to be resolved here."]}, "run_times": {"this_property": ["r²SCAN single point, 2 runs (16 atoms): 10 s (48 k-points) and 19 s (180 k-points) on 4 vCPUs (Intel Xeon).", "r²SCAN single point with band energies (16 atoms, 48 k-points, bands at 71 k-points): 11 s on 16 vCPUs (Intel Xeon).", "r²SCAN single point with band energies (16 atoms, 48 k-points, bands at 14 k-points): 12 s on 4 vCPUs (Intel Xeon).", "r²SCAN+SOC single point with band energies (16 atoms, 48 k-points, with a search for the band edges over many further k-points): 41 s on 16 vCPUs (Intel Xeon).", "Together these used 17 vCPU-minutes."]}}